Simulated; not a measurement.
{"material": "amorphous P₀.₉Hf₀.₁O₂.₄₅ on GaN", "family": "amorphous insulators on GaN and silicon carbide", "design": {"channel": "GaN", "host": "P", "guest": "Hf", "share": 0.1, "nitrogen": 0}, "what": "one cell of amorphous P₀.₉Hf₀.₁O₂.₄₅", "formula": "Hf3O76P28", "method": "Quenched from the melt with the learned potential PET-MAD, which also gave the vibrations, and relaxed with its cell in r²SCAN (our DFT code). The gap with vibrations is from one snapshot, so its difference from the gap at rest is noisy. A gap is at Γ. It passes over one filled level for every 20 anions, and up to as many empty ones that are spread over fewer than ten atoms. The optical permittivity is from r²SCAN in VASP.", "check_against_measurements": {"summary": "Barriers for holes were compared with 18 photoemission values from three groups, mostly of simple oxides on GaN. A change of insulator within one group's values was 0.63 eV off, against 1.03 eV for predicting no change, but among the metal oxides alone it was hardly better than predicting no change. Barriers for electrons failed the same check (1.6 eV off, no better than no change), and oxynitrides, the interface's own dipole and the other properties are unchecked.", "properties": {"barrier for holes": {"bar": "missed, with an error in a change of 0.63 eV, where 0.5 was allowed and predicting no change gives 1.03", "least_change_taken_as_resolved": "0.65 eV"}}, "failed": {"barrier for electrons": "an error in a change of 1.63 eV, against a bar of 0.50 and 1.60 for predicting no change"}}, "known_limit": "Against 12 measured cases on GaN and SiC, ten of this method's conduction edges were within about 0.8 eV, as often high as low. MgO's was about 3 eV too low, and that of an oxide of Al and Ti 1.5 eV too high. So a change in the barrier for electrons between insulators was no better than predicting none.", "caveats": ["By our own rule, a cell is partly crystallised if its cations' strongest Bragg peak is over half a perfect crystal's. Glassy ones have 0.15 to 0.4 of it, and some lie between.", "The hybrid's gaps of these glasses can miss those of real films by about 2 eV either way. Silica's is 9.9 eV against a measured 8.9 (Afanas'ev and Stesmans, 2000), and MgO's barriers on GaN are 2.3 eV for holes and 0.1 for electrons, against a measured 1.2 and 2.8 (Supardan and colleagues, 2019)."], "quench_ps": 14.1, "partly_crystallised": false, "density_g_cm3": 2.448, "optical_permittivity_zz": 2.172, "gap_ev": {"r2scan": 5.395, "hse06": 6.575, "dielectric_dependent_pbe0": 9.629, "dielectric_dependent_pbe0_with_vibrations": 8.79}, "cations": {"Hf": {"anions_around": 6.333, "median_bond_angstrom": 2.091}, "P": {"anions_around": 4.0, "median_bond_angstrom": 1.557}}, "largest_force_left_ev_angstrom": 0.041, "structure_from_learned_potential": {"lattice_angstrom": [[12.661, 0.0, 0.0], [0.0, 12.661, 0.0], [0.0, 0.0, 12.661]], "sites_fractional": [["P", 0.4194, 0.0921, 0.8116], ["P", 0.0379, 0.5758, 0.2078], ["Hf", 0.5153, 0.7379, 0.5651], ["O", 0.5379, 0.0292, 0.5668], ["O", 0.4419, 0.1408, 0.9198], ["O", 0.8487, 0.64, 0.0251], ["O", 0.2799, 0.4131, 0.3527], ["P", 0.5193, 0.5282, 0.1756], ["O", 0.2378, 0.8554, 0.3879], ["O", 0.4406, 0.1111, 0.2062], ["O", 0.7733, 0.2863, 0.9132], ["O", 0.238, 0.7001, 0.9695], ["O", 0.4676, 0.3371, 0.678], ["O", 0.1334, 0.6398, 0.7786], ["O", 0.3077, 0.5053, 0.7112], ["O", 0.312, 0.9384, 0.6782], ["O", 0.8922, 0.3927, 0.5526], ["O", 0.7954, 0.2421, 0.4742], ["O", 0.5937, 0.4648, 0.7712], ["P", 0.6777, 0.3598, 0.2014], ["O", 0.7691, 0.2861, 0.665], ["P", 0.012, 0.4119, 0.7874], ["O", 0.2694, 0.1703, 0.0948], ["O", 0.6814, 0.0003, 0.4207], ["O", 0.4178, 0.8411, 0.4845], ["O", 0.0734, 0.5639, 0.0924], ["P", 0.8462, 0.6976, 0.1394], ["P", 0.3317, 0.1794, 0.1894], ["O", 0.595, 0.617, 0.643], ["Hf", 0.4652, 0.1857, 0.5626], ["P", 0.2527, 0.0567, 0.6736], ["O", 0.0082, 0.7249, 0.9449], ["O", 0.4174, 0.4339, 0.8493], ["O", 0.7978, 0.171, 0.0875], ["O", 0.4312, 0.7714, 0.985], ["O", 0.4849, 0.1362, 0.7254], ["P", 0.3433, 0.7304, 0.9249], ["O", 0.1407, 0.0475, 0.672], ["O", 0.734, 0.4787, 0.6341], ["P", 0.8223, 0.3959, 0.6525], ["P", 0.5204, 0.2336, 0.9639], ["O", 0.6256, 0.2881, 0.2742], ["O", 0.0139, 0.4861, 0.882], ["O", 0.5889, 0.8184, 0.304], ["P", 0.9134, 0.2885, 0.4763], ["P", 0.5066, 0.3806, 0.779], ["O", 0.7497, 0.6898, 0.1998], ["P", 0.8757, 0.4397, 0.3032], ["O", 0.4881, 0.5283, 0.0655], ["O", 0.748, 0.0932, 0.6101], ["P", 0.7297, 0.2009, 0.5737], ["O", 0.3191, 0.116, 0.5928], ["O", 0.8302, 0.7976, 0.882], ["O", 0.83, 0.5186, 0.3721], ["O", 0.9683, 0.4684, 0.2262], ["P", 0.3299, 0.4095, 0.2388], ["P", 0.4016, 0.0702, 0.3193], ["O", 0.2624, 0.4441, 0.154], ["O", 0.3971, 0.7547, 0.3098], ["O", 0.4023, 0.9503, 0.319], ["O", 0.4624, 0.2951, 0.0409], ["O", 0.2874, 0.12, 0.297], ["O", 0.5288, 0.6401, 0.2265], ["P", 0.6679, 0.5555, 0.7159], ["O", 0.7995, 0.3821, 0.2239], ["P", 0.6242, 0.9675, 0.5137], ["P", 0.8906, 0.7495, 0.9659], ["O", 0.0423, 0.3023, 0.7928], ["O", 0.4704, 0.8187, 0.7061], ["O", 0.3884, 0.3057, 0.4825], ["O", 0.885, 0.426, 0.7493], ["O", 0.6291, 0.4774, 0.2047], ["P", 0.2983, 0.5693, 0.6034], ["O", 0.7331, 0.6057, 0.7944], ["P", 0.3288, 0.5187, 0.8332], ["Hf", 0.1064, 0.6029, 0.9433], ["O", 0.3122, 0.813, 0.828], ["P", 0.5233, 0.7255, 0.3166], ["O", 0.2376, 0.4949, 0.9005], ["P", 0.3513, 0.8457, 0.383], ["O", 0.4395, 0.4678, 0.2554], ["O", 0.8842, 0.8054, 0.0833], ["O", 0.2988, 0.1018, 0.7888], ["O", 0.1811, 0.5955, 0.5904], ["P", 0.0815, 0.6001, 0.6778], ["O", 0.338, 0.4925, 0.5179], ["O", 0.3671, 0.289, 0.2341], ["P", 0.2925, 0.378, 0.4732], ["O", 0.1932, 0.3515, 0.523], ["O", 0.5321, 0.6669, 0.4245], ["O", 0.5499, 0.2964, 0.8559], ["O", 0.3703, 0.6617, 0.6046], ["O", 0.4377, 0.9694, 0.8284], ["O", 0.4554, 0.1206, 0.41], ["O", 0.9914, 0.6504, 0.6292], ["P", 0.7424, 0.2398, 0.0142], ["O", 0.0686, 0.4741, 0.693], ["O", 0.629, 0.8551, 0.556], ["P", 0.3852, 0.8803, 0.7565], ["O", 0.1155, 0.5924, 0.29], ["O", 0.994, 0.2186, 0.5144], ["O", 0.6821, 0.3377, 0.0809], ["O", 0.617, 0.2351, 0.5498], ["O", 0.9476, 0.6637, 0.2053], ["O", 0.9278, 0.3398, 0.3654], ["O", 0.3806, 0.6285, 0.8496], ["O", 0.6219, 0.1746, 0.9877]]}, "structure_after_r2scan": {"lattice_angstrom": [[11.54, 0.476, -0.154], [0.476, 12.385, 0.107], [-0.154, 0.107, 12.45]], "sites_fractional": [["P", 0.4495, 0.0846, 0.8417], ["P", 0.0525, 0.5951, 0.2028], ["Hf", 0.538, 0.745, 0.558], ["O", 0.5389, 0.0298, 0.5775], ["O", 0.5043, 0.1219, 0.9469], ["O", 0.7975, 0.6418, 0.0556], ["O", 0.2654, 0.4138, 0.3414], ["P", 0.4875, 0.5428, 0.1592], ["O", 0.1917, 0.8217, 0.4756], ["O", 0.4171, 0.0765, 0.2482], ["O", 0.8371, 0.282, 0.9167], ["O", 0.2143, 0.7077, 0.9592], ["O", 0.4894, 0.3284, 0.68], ["O", 0.1006, 0.6521, 0.7679], ["O", 0.31, 0.5113, 0.7077], ["O", 0.3176, 0.9692, 0.6978], ["O", 0.9323, 0.3305, 0.5356], ["O", 0.8156, 0.2015, 0.4407], ["O", 0.6189, 0.4597, 0.768], ["P", 0.7049, 0.4019, 0.1847], ["O", 0.8007, 0.2234, 0.6389], ["P", 0.0448, 0.4113, 0.7672], ["O", 0.2925, 0.1605, 0.0802], ["O", 0.6317, 0.0045, 0.3931], ["O", 0.4094, 0.8535, 0.4959], ["O", 0.0506, 0.5678, 0.0836], ["P", 0.8149, 0.7112, 0.163], ["P", 0.3254, 0.168, 0.1917], ["O", 0.629, 0.6017, 0.623], ["Hf", 0.452, 0.1789, 0.5802], ["P", 0.2435, 0.0878, 0.726], ["O", 0.9435, 0.7177, 0.932], ["O", 0.434, 0.4299, 0.851], ["O", 0.8757, 0.2176, 0.1196], ["O", 0.4228, 0.768, 0.001], ["O", 0.503, 0.1292, 0.7458], ["P", 0.3346, 0.7328, 0.9285], ["O", 0.1218, 0.0771, 0.74], ["O", 0.7559, 0.4252, 0.619], ["P", 0.8558, 0.3355, 0.6348], ["P", 0.5667, 0.2308, 0.9796], ["O", 0.6703, 0.3246, 0.2639], ["O", 0.011, 0.4745, 0.8663], ["O", 0.5072, 0.8463, 0.2627], ["P", 0.9439, 0.246, 0.4369], ["P", 0.5322, 0.3722, 0.7817], ["O", 0.7235, 0.7169, 0.2401], ["P", 0.905, 0.4518, 0.3164], ["O", 0.4402, 0.5433, 0.0505], ["O", 0.7509, 0.0465, 0.5599], ["P", 0.7396, 0.1683, 0.5363], ["O", 0.2932, 0.1621, 0.6446], ["O", 0.7292, 0.787, 0.9024], ["O", 0.8581, 0.5065, 0.4093], ["O", 0.0198, 0.4861, 0.2669], ["P", 0.3202, 0.3969, 0.228], ["P", 0.3318, 0.0592, 0.3456], ["O", 0.2398, 0.4214, 0.1389], ["O", 0.3422, 0.7491, 0.3415], ["O", 0.2866, 0.947, 0.3466], ["O", 0.4923, 0.2994, 0.0461], ["O", 0.234, 0.1393, 0.2849], ["O", 0.4722, 0.651, 0.2189], ["P", 0.7063, 0.5274, 0.696], ["O", 0.8244, 0.454, 0.2124], ["P", 0.6342, 0.9775, 0.5072], ["P", 0.8221, 0.7452, 0.9756], ["O", 0.146, 0.3342, 0.7665], ["O", 0.4826, 0.818, 0.7066], ["O", 0.3817, 0.3042, 0.4827], ["O", 0.9269, 0.3465, 0.7359], ["O", 0.6215, 0.5105, 0.1731], ["P", 0.2983, 0.5787, 0.5969], ["O", 0.7978, 0.5635, 0.7641], ["P", 0.334, 0.5215, 0.8324], ["Hf", 0.0802, 0.6072, 0.93], ["O", 0.3098, 0.8227, 0.8299], ["P", 0.4774, 0.7432, 0.3052], ["O", 0.2355, 0.5007, 0.8993], ["P", 0.3007, 0.8377, 0.4257], ["O", 0.4332, 0.4599, 0.2402], ["O", 0.8395, 0.8132, 0.0873], ["O", 0.3147, 0.1109, 0.8396], ["O", 0.1698, 0.6166, 0.5833], ["P", 0.0522, 0.6229, 0.6584], ["O", 0.3314, 0.497, 0.5084], ["O", 0.375, 0.2746, 0.2358], ["P", 0.278, 0.3857, 0.4662], ["O", 0.1657, 0.371, 0.5112], ["O", 0.5416, 0.691, 0.4069], ["O", 0.5887, 0.2856, 0.8621], ["O", 0.3835, 0.6615, 0.5971], ["O", 0.4647, 0.9568, 0.8497], ["O", 0.3726, 0.0966, 0.4503], ["O", 0.9585, 0.6847, 0.6013], ["P", 0.8057, 0.2603, 0.0273], ["O", 0.0338, 0.4952, 0.6677], ["O", 0.6544, 0.8588, 0.5465], ["P", 0.3965, 0.8861, 0.7662], ["O", 0.155, 0.6361, 0.2513], ["O", 0.0378, 0.1629, 0.4468], ["O", 0.7241, 0.3718, 0.0652], ["O", 0.6192, 0.2199, 0.5249], ["O", 0.9365, 0.6725, 0.2189], ["O", 0.9393, 0.3234, 0.3373], ["O", 0.3836, 0.6324, 0.8488], ["O", 0.687, 0.1833, 0.0158]]}, "run_times": ["r²SCAN and HSE06 on the channel's crystal in our DFT code (4 atoms): 11 s on 16 vCPUs (Intel Xeon).", "melt, quench and vibrations of the glass with PET-MAD, 6 runs (107 atoms): 2,508 to 2,619 s each on 4 vCPUs (AMD EPYC).", "r²SCAN relaxation of the glass in our DFT code, 6 runs (107 atoms): 429 to 899 s each on 16 vCPUs (AMD EPYC, Intel Xeon).", "levels of the glass in our DFT code, once with HSE06 and twice with dielectric-dependent PBE0, 6 runs (107 atoms): 278 to 500 s each on 16 vCPUs (AMD EPYC, Intel Xeon).", "melt and quench of the insulator on the channel with PET-MAD, 10 runs (291 atoms): 682 to 1,903 s each on 16 vCPUs (AMD EPYC, Intel Xeon).", "r²SCAN relaxation of the stack in our DFT code, 10 runs (381 atoms): 729 to 1,370 s each on 16 vCPUs (AMD EPYC, Intel Xeon)."]}